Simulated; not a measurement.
{"formula": "RbSeF5", "space_group": "Pnma", "property": "band gap", "method": {"name": "HSE06, without phonons or spin–orbit coupling, but for the values that name the coupling", "program": "dft"}, "structure": {"cell": {"a": 10.01, "b": 6.083, "c": 7.75}, "sites": [["Rb", "4c", 0.1636, 0.25, 0.1379], ["Se", "4c", 0.0845, 0.25, 0.6394], ["F", "4c", 0.2524, 0.25, 0.6985], ["F", "8d", 0.071, 0.0336, 0.809], ["F", "8d", 0.1407, 0.0366, 0.4815]], "relaxed_in": "r²SCAN", "starting_structure": "a guess, made by putting other elements into another crystal's structure, and relaxing or resizing it with learned potentials"}, "values": {"band_gap_eV": 6.27, "gap_type": "direct", "valence_top_at": "Γ", "conduction_bottom_at": "Γ", "least_direct_gap_eV": 6.27, "band_gap_with_spin_orbit_eV": 6.26}, "ground_state": {"method": "r²SCAN", "program": "dft", "energy_above_hull_meV_per_atom": 0, "band_gap_eV": 5.17, "magnetic_order": "none"}, "notes_on_the_results": {"notes": ["The gap with spin–orbit coupling is HSE06's, less the 0.01 eV that the coupling takes from the gap in r²SCAN on this structure."], "on_the_method": {"known_error": "In our tests on 19 halides to which it gave over 6 eV, HSE06 was 2 eV narrower than the measured gap on average."}}, "run_times": {"this_property": ["HSE06 single point with band energies (28 atoms, 12 k-points, bands at 6 k-points): 49 s on 16 vCPUs (Intel Xeon).", "r²SCAN+SOC single point with band energies (28 atoms, 24 k-points, with a search for the band edges over many further k-points): 38 s on 16 vCPUs (Intel Xeon).", "Together these used 23 vCPU-minutes.", "Of these, the runs added for a study of the band edges with spin–orbit coupling (methods run: r²SCAN+SOC) used 10 vCPU-minutes.", "A calculation may also rest on runs that weren't added for it."]}}